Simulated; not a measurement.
{"formula": "LaYMg", "space_group": "I4mm", "property": "orbital make-up of the electronic states", "method": {"name": "r²SCAN, with Löwdin's projections of the states", "program": "our DFT code", "known_error": "In our tests on 61 crystals, our DFT code and VASP agreed within 0.05 eV on a centre and 1 point on a share nine times in ten, but another choice of orbitals often changes a share by 10 to 60% of itself, and typically moves a centre by 0.1 eV, or by 0.3 for an early metal's d and 0.7 for a metal's p."}, "notes": ["Our DFT code projects the states on free atoms' orbitals, made orthogonal by Löwdin's method, and our own script averages over energy, so counts and shares are approximate.", "A shell's centre is the mean energy of the middle 80% of its filled states, over all its element's atoms, and its marks are the means around their 10% and 90% points. Its count includes its share of the bonds, so a formally empty shell has one too.", "Energies are from the Fermi level, and states are counted down to −12 eV, or −17 for La 5d and Y 4d. A shell may have gaps between its marks, so its centre is a mean and needn't be a level. Weight in a distant band can pull a mark far out, and the centre too.", "Densities of states are of both spins, and are converged to about 5%, except beside narrow peaks and in dips. Those at the Fermi level are averaged over about 0.1 eV, so beside a steep edge they take in its tail.", "The rest of the states lies in shells that aren't named, such as most elements' outer s, or in no orbital, as between the atoms. Most metals' empty p shells aren't projected on, so their neighbours' counts and shares take in part of that weight.", "The d shells of La and Y are wide enough to take in part of the neighbours' states, so their weight in the filled states and at the Fermi level can be too high.", "The f shell of La is empty in the free atom, so its count is mixed in from other states, and its weight in the filled states and at the Fermi level depends much on the projection.", "The remaining notes are on the crystal's structure and ground state.", "r²SCAN can give a metal moments that are too large, or that the real one lacks, and can choose the wrong order."], "caution": "The crystal's structure or ground state is in some doubt; see the notes after the results.", "values": {"filled_shells": {"La 5d": {"electrons_per_atom": 2.6, "centre_eV": -0.98, "lower_mark_eV": -2.4, "upper_mark_eV": -0.2}, "La 4f": {"electrons_per_atom": 0.1, "centre_eV": -0.56, "lower_mark_eV": -1.5, "upper_mark_eV": -0.1}, "Y 4d": {"electrons_per_atom": 2.2, "centre_eV": -0.91, "lower_mark_eV": -2.3, "upper_mark_eV": -0.2}}, "states_at_the_fermi_level_per_eV_per_atom": 0.86, "mean_states_per_eV_per_atom_in_ranges_from_the_fermi_level": {"−1.5 to 0 eV": 1.07, "−0.3 to 0 eV": 1.01, "0 to 0.3 eV": 0.75, "0 to 1.5 eV": 1.08}, "shares_at_the_fermi_level_percent": {"La 5d": 41, "Y 4d": 35, "La 4f": 4, "the rest": 20}, "states_at_the_fermi_level_per_eV_per_atom_of_its_element": {"La 5d": 1.06, "La 4f": 0.094, "Y 4d": 0.91}}, "structure": {"cell": {"a": 3.79, "c": 13.312}, "sites": [["La", "2a", 0, 0, 0], ["Y", "2a", 0, 0, 0.3125], ["Mg", "2a", 0, 0, 0.667]], "relaxed_in": "r²SCAN", "starting_structure": "a calculated one from the Alexandria database"}, "ground_state": {"method": "r²SCAN", "program": "our DFT code", "energy_above_hull_meV_per_atom": 29, "magnetic_order": "ferromagnetic", "kind_of_order_is_decided_in_this_method": false}, "notes_on_the_results": {"notes": ["Within 1.5 eV of the Fermi level the density of states, per eV and atom and averaged over about 0.1 eV, is highest (2.27) at the upper end of that range. Within 1.5 eV of the Fermi level it is lowest (0.65) at −1.20 eV.", "The remaining notes are on the crystal's structure and ground state.", "The magnetic order is undecided, since the lowest states are too close to rank with confidence."]}, "run_times": {"this_property": ["Our DFT code, r²SCAN single point with density of states (3 atoms, 10×10×10 k-mesh, 18×18×18 k-mesh for the density of states, spin-polarised): 29 s on 16 vCPUs (AMD EPYC)."]}}